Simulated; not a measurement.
{"material": "amorphous SiO₂/largely crystalline HfO₂ with an oxide layer of 50% B and 50% Ca", "family": "dipole layers between amorphous silica and largely crystalline hafnia", "design": {"dopant": "Ca", "codopant": "B", "share": 50}, "added_cations_1e14_per_cm2": {"B": 3.63, "Ca": 3.63}, "method": "Learned potentials made this structure. NEP89 quenched the two films, and PET-MAD relaxed them, and then, with every mass set to 25 u, melted the middle of the stack at 5000 K, held it at 3200 K for 4.5 ps, cooled it to 1400 K in 9 ps and then to 100 K, and relaxed it. r²SCAN at 500 eV (PAW, Γ point, dipole correction) then relaxed it for up to 12 steps, towards 0.12 eV/Å. Atoms tagged 0 stayed where the potentials put them, and those tagged 2 moved as one body. The undoped stacks' and crystalline oxides' values were calculated beforehand in the DFT code, with the same PAW files. A threshold shift is the vacuum step of a blank, which is the same stack with a layer of HfO₂, less this stack's.", "check_against_measurements": "This method missed its check: for six elements, differences between mean shifts were 0.32 V off, where 0.25 was allowed and predicting no change gives 0.44. That supports a large change's direction, and not its size. The other quantities are unchecked. No measured shift was compared for B. No measured shift was compared for Ca.", "limits": "There is no silicon channel, gate metal or fixed charge, and the layer was put at the interface by hand. The potentials have no explicit long-range electrostatics. PET-MAD's energies favour large dipoles more than r²SCAN's do, so it probably exaggerates differences between layers. The slab's free faces can set its gap. The melt's height is fixed by an assumed volume for each oxide, which the added thickness mostly repeats.", "note": "This is one small glass. Its step scatters from glass to glass by 0.6 to 1.2 V, depending on the layer, so only the mean of many is a prediction. A state's shares are as the DFT code divides it among the atoms, and another division would give other shares.", "zero_of_the_shifts": "The blank only adds HfO₂ to HfO₂, which should shift nothing, yet its vacuum step lies 0.26 ± 0.05 V from that of the stack with no layer, for an unknown cause. So the zero of these shifts is unsure by about that much, and those from the blank were mostly more negative than the measured ones.", "threshold_shift_of_all_cells_V": {"mean": -0.657, "standard_error": 0.076, "cells": 128, "mean_from_the_stack_with_no_layer": -0.392}, "r2SCAN": {"vacuum_step_hafnia_less_silica_eV": -1.765, "slab_gap_eV": 4.115, "highest_filled_state_shares": {"Si": 0.03, "O": 0.95, "Hf": 0.0, "Ca": 0.01, "B": 0.0}, "lowest_empty_state_shares": {"Si": 0.0, "O": 0.39, "Hf": 0.61, "Ca": 0.0, "B": 0.0}, "threshold_shift_V": -0.152, "largest_force_left_eV_per_angstrom": 0.248, "dopants": {"B": {"effective_coordination_number": 2.95, "oxygen_bond_angstrom": 1.365, "share_of_its_oxygens_on_Si": 0.2, "share_of_its_oxygens_on_Hf": 0.6}, "Ca": {"effective_coordination_number": 5.52, "oxygen_bond_angstrom": 2.422, "share_of_its_oxygens_on_Si": 0.4, "share_of_its_oxygens_on_Hf": 0.65}}, "Si_O_Si_bridges": 43, "oxygens_on_one_Si": 10, "O_O_bonds": 0}, "structure_from_the_learned_potentials": {"cell_angstrom": [10.5, 10.5, 28.0], "elements": "Si Si O O Si O Si O O O O O Si O O O Si O O O O Si O O Si O O O O O Si O O O O O O Si O O Si O O O Si O O O O O O Si O Si O O O Si O Si Si O Si Si Si Si Si O Si O Si O O O O Hf O Hf O O Hf O O Hf Hf Hf O Hf Hf O Hf O O O O O O O O Hf Hf O O O Hf Hf O Hf O O O O O Hf O O Hf Hf O O O Hf O O O O O Hf O O O Hf Hf O O O O Hf Hf Hf O O O O Ca Ca B O B O Ca B O O O O Ca O O O O B", "tags": "111011001010100101001111001110011000111011100111001000000111101000000110222122221111121121111222212122212212221121122211112111211122212211212121111111111111111111", "positions_angstrom": [[10.349, 7.642, 11.163], [10.012, 4.669, 11.251], [9.575, 7.59, 9.76], [8.092, 8.083, 7.54], [0.114, 2.538, 8.856], [9.432, 8.236, 12.356], [3.524, 4.917, 7.565], [3.116, 3.634, 6.621], [3.506, 8.219, 10.268], [4.098, 6.416, 5.073], [1.747, 0.541, 18.358], [0.769, 2.7, 5.644], [3.016, 2.029, 15.592], [2.774, 8.664, 6.043], [2.64, 6.227, 7.206], [7.673, 1.665, 9.505], [5.498, 5.743, 5.706], [0.348, 6.086, 11.362], [1.29, 6.825, 5.118], [4.812, 10.078, 5.637], [5.654, 9.48, 9.508], [4.86, 3.571, 10.017], [1.363, 5.766, 16.913], [4.618, 3.116, 11.614], [6.309, 0.128, 5.832], [5.06, 5.32, 7.212], [6.387, 9.152, 11.938], [2.641, 9.449, 12.839], [3.657, 4.361, 9.144], [6.863, 2.955, 7.275], [2.055, 2.389, 6.6], [5.237, 2.235, 9.126], [5.381, 0.879, 12.942], [10.346, 6.828, 7.459], [1.585, 2.335, 8.158], [8.13, 5.674, 8.553], [2.173, 0.631, 15.41], [8.774, 0.728, 10.284], [9.177, 0.971, 11.807], [6.619, 6.899, 5.649], [2.597, 9.143, 11.294], [0.058, 3.659, 10.08], [6.928, 7.219, 10.281], [3.594, 10.123, 8.072], [2.75, 7.057, 5.812], [8.45, 5.086, 11.056], [6.082, 4.658, 10.045], [8.166, 9.71, 10.076], [6.418, 1.572, 5.072], [9.166, 7.465, 5.218], [10.145, 1.083, 9.409], [3.431, 10.082, 6.466], [10.021, 4.987, 5.707], [7.791, 7.989, 5.932], [2.642, 0.963, 6.102], [6.151, 4.342, 5.098], [6.517, 0.387, 7.416], [6.211, 10.042, 13.254], [1.021, 8.773, 11.002], [4.055, 9.619, 9.518], [5.076, 2.499, 13.129], [9.66, 3.036, 7.627], [7.338, 5.645, 10.001], [9.029, 7.041, 8.379], [10.364, 6.546, 5.848], [6.956, 3.012, 5.642], [6.589, 1.735, 8.302], [8.534, 3.008, 5.245], [9.867, 3.431, 6.053], [1.59, 7.358, 18.97], [6.839, 8.848, 10.43], [7.341, 9.453, 5.379], [5.898, 7.377, 22.922], [8.29, 9.126, 20.914], [3.09, 0.376, 22.869], [5.605, 0.334, 17.661], [5.569, 2.127, 21.111], [9.707, 0.373, 21.4], [5.897, 0.377, 22.922], [3.041, 9.128, 20.912], [10.425, 7.417, 17.454], [0.61, 5.514, 14.129], [1.616, 3.815, 18.691], [3.018, 2.237, 18.765], [0.203, 3.808, 17.167], [7.042, 9.126, 22.499], [9.557, 9.351, 17.36], [8.198, 2.026, 18.658], [4.456, 7.377, 21.395], [0.784, 7.927, 14.217], [2.673, 9.175, 18.667], [6.612, 8.988, 17.626], [6.816, 6.217, 17.71], [5.569, 5.626, 21.11], [3.04, 2.128, 20.913], [0.648, 0.374, 22.925], [3.04, 5.63, 20.913], [7.604, 10.245, 14.052], [8.338, 3.878, 22.874], [8.088, 5.24, 18.888], [1.793, 5.624, 22.5], [5.897, 3.878, 22.924], [0.318, 9.125, 21.112], [4.193, 0.469, 19.237], [7.043, 5.626, 22.5], [1.793, 2.124, 22.5], [9.426, 5.416, 17.371], [7.042, 2.126, 22.5], [0.648, 3.875, 22.928], [3.088, 3.877, 22.868], [9.192, 7.429, 19.153], [4.215, 7.328, 19.227], [8.29, 2.128, 20.916], [5.287, 7.41, 17.465], [4.108, 9.212, 17.219], [3.09, 7.377, 22.871], [9.706, 7.374, 21.4], [4.457, 3.878, 21.396], [9.842, 1.965, 17.13], [9.542, 3.703, 19.195], [7.021, 3.634, 18.723], [2.699, 5.584, 18.882], [0.318, 5.625, 21.113], [4.047, 1.794, 16.922], [1.46, 8.84, 16.943], [10.112, 10.391, 14.808], [0.317, 2.125, 21.115], [9.09, 8.664, 14.263], [4.063, 3.933, 19.268], [5.328, 9.043, 14.269], [0.65, 7.374, 22.925], [1.794, 9.123, 22.499], [9.706, 3.874, 21.401], [7.101, 1.43, 16.894], [8.339, 7.377, 22.874], [8.339, 0.375, 22.872], [7.273, 7.575, 14.176], [8.233, 9.358, 18.867], [4.457, 0.378, 21.397], [0.457, 0.21, 16.656], [5.568, 9.128, 21.109], [9.432, 0.417, 19.346], [8.29, 5.629, 20.915], [9.65, 3.901, 15.085], [7.734, 5.759, 15.569], [8.055, 1.911, 14.728], [2.551, 6.051, 16.248], [3.144, 0.035, 10.548], [10.28, 4.441, 13.992], [5.417, 7.042, 15.485], [0.56, 0.238, 12.701], [6.026, 7.877, 14.607], [3.655, 5.973, 17.06], [1.896, 3.062, 16.18], [6.882, 0.46, 19.211], [3.763, 2.485, 14.212], [2.96, 8.969, 14.943], [6.357, 3.138, 13.836], [2.536, 6.557, 14.992], [10.1, 3.923, 12.719], [9.308, 7.358, 15.766], [1.215, 6.694, 14.39]]}, "structure_after_r2SCAN": {"cell_angstrom": [10.5, 10.5, 28.0], "elements": "Si Si O O Si O Si O O O O O Si O O O Si O O O O Si O O Si O O O O O Si O O O O O O Si O O Si O O O Si O O O O O O Si O Si O O O Si O Si Si O Si Si Si Si Si O Si O Si O O O O Hf O Hf O O Hf O O Hf Hf Hf O Hf Hf O Hf O O O O O O O O Hf Hf O O O Hf Hf O Hf O O O O O Hf O O Hf Hf O O O Hf O O O O O Hf O O O Hf Hf O O O O Hf Hf Hf O O O O Ca Ca B O B O Ca B O O O O Ca O O O O B", "tags": "111011001010100101001111001110011000111011100111001000000111101000000110222122221111121121111222212122212212221121122211112111211122212211212121111111111111111111", "positions_angstrom": [[10.3, 7.625, 11.122], [10.067, 4.671, 11.119], [9.563, 7.657, 9.713], [8.092, 8.083, 7.54], [0.115, 2.532, 8.834], [9.223, 8.048, 12.226], [3.524, 4.917, 7.565], [3.116, 3.634, 6.621], [3.386, 8.139, 10.148], [4.098, 6.416, 5.073], [1.487, 0.206, 17.965], [0.769, 2.7, 5.644], [2.861, 1.732, 15.289], [2.774, 8.664, 6.043], [2.64, 6.227, 7.206], [7.65, 1.679, 9.524], [5.498, 5.743, 5.706], [0.389, 6.092, 11.256], [1.29, 6.825, 5.118], [4.812, 10.078, 5.637], [5.632, 9.296, 9.356], [4.853, 3.587, 9.969], [1.114, 5.362, 16.469], [4.558, 3.158, 11.553], [6.309, 0.128, 5.832], [5.06, 5.32, 7.212], [6.056, 9.211, 11.799], [2.644, 9.344, 12.746], [3.652, 4.382, 9.138], [6.863, 2.955, 7.275], [2.055, 2.389, 6.6], [5.227, 2.24, 9.106], [5.544, 1.062, 12.962], [10.346, 6.828, 7.459], [1.585, 2.335, 8.158], [8.13, 5.674, 8.553], [1.892, 0.47, 14.947], [8.721, 0.763, 10.356], [9.058, 1.035, 11.897], [6.619, 6.899, 5.649], [2.541, 9.087, 11.204], [0.118, 3.756, 9.915], [6.943, 7.195, 10.336], [3.594, 10.123, 8.072], [2.75, 7.057, 5.812], [8.482, 5.069, 11.05], [6.1, 4.643, 10.044], [8.092, 9.745, 10.172], [6.418, 1.572, 5.072], [9.166, 7.465, 5.218], [10.122, 1.131, 9.516], [3.431, 10.082, 6.466], [10.021, 4.987, 5.707], [7.791, 7.989, 5.932], [2.642, 0.963, 6.102], [6.151, 4.342, 5.098], [6.517, 0.387, 7.416], [6.054, 10.049, 13.155], [0.928, 8.804, 11.016], [4.048, 9.52, 9.467], [5.001, 2.622, 13.068], [9.66, 3.036, 7.627], [7.351, 5.636, 10.001], [9.029, 7.041, 8.379], [10.364, 6.546, 5.848], [6.956, 3.012, 5.642], [6.589, 1.735, 8.302], [8.534, 3.008, 5.245], [9.867, 3.431, 6.053], [1.299, 6.972, 18.522], [6.778, 8.822, 10.406], [7.341, 9.453, 5.379], [5.589, 7.006, 22.434], [7.981, 8.755, 20.426], [2.781, 0.006, 22.381], [5.349, -0.087, 17.221], [5.26, 1.756, 20.622], [9.398, 0.002, 20.912], [5.588, 0.007, 22.434], [2.731, 8.757, 20.424], [10.089, 7.019, 16.949], [0.084, 5.452, 13.923], [1.29, 3.516, 18.461], [2.756, 1.925, 18.246], [-0.059, 3.459, 16.903], [6.732, 8.755, 22.011], [9.183, 8.974, 16.756], [7.873, 1.652, 18.188], [4.147, 7.006, 20.907], [0.568, 7.776, 14.043], [2.374, 8.824, 18.259], [6.323, 8.555, 17.192], [6.494, 5.791, 17.105], [5.26, 5.255, 20.622], [2.731, 1.757, 20.424], [0.339, 0.003, 22.437], [2.731, 5.259, 20.425], [7.484, 10.065, 13.869], [8.029, 3.507, 22.386], [7.753, 4.882, 18.372], [1.484, 5.253, 22.012], [5.588, 3.507, 22.435], [0.009, 8.755, 20.624], [3.919, 0.109, 18.779], [6.734, 5.255, 22.012], [1.484, 1.754, 22.012], [9.189, 5.044, 16.969], [6.733, 1.755, 22.012], [0.339, 3.504, 22.44], [2.779, 3.506, 22.38], [8.882, 7.079, 18.65], [3.943, 6.93, 18.768], [7.98, 1.757, 20.427], [4.975, 7.014, 17.007], [3.804, 8.824, 16.833], [2.78, 7.006, 22.383], [9.396, 7.004, 20.912], [4.148, 3.507, 20.908], [9.55, 1.64, 16.748], [9.207, 3.342, 18.747], [6.714, 3.27, 18.223], [2.406, 5.229, 18.419], [0.008, 5.254, 20.625], [3.931, 1.318, 16.479], [1.14, 8.534, 16.587], [9.918, 10.23, 14.509], [0.008, 1.754, 20.627], [8.849, 8.472, 14.101], [3.805, 3.575, 18.772], [5.136, 9.149, 14.215], [0.34, 7.004, 22.437], [1.485, 8.753, 22.011], [9.396, 3.504, 20.913], [6.863, 1.014, 16.465], [8.03, 7.006, 22.386], [8.03, 0.004, 22.384], [6.912, 7.51, 13.847], [7.945, 8.98, 18.372], [4.148, 0.007, 20.909], [0.13, -0.105, 16.381], [5.259, 8.757, 20.621], [9.186, 0.011, 18.813], [7.98, 5.258, 20.427], [9.864, 3.345, 14.765], [7.061, 5.422, 14.816], [8.108, 1.658, 14.243], [2.289, 5.66, 15.794], [3.196, -0.038, 10.527], [10.266, 4.145, 13.747], [4.952, 6.92, 14.971], [0.639, 0.307, 12.753], [5.703, 7.855, 14.314], [3.406, 5.57, 16.572], [1.905, 2.671, 16.239], [6.607, 0.063, 18.776], [3.603, 2.438, 14.009], [2.736, 8.634, 14.745], [6.184, 3.448, 13.794], [2.246, 6.202, 14.551], [10.256, 3.721, 12.44], [8.905, 6.907, 15.35], [0.911, 6.497, 14.092]]}, "run_times": ["melt and quench of 2 cells with the learned potential PET-MAD, 64 runs (162 atoms): 2,116 to 6,489 s each on 4 vCPUs (AMD EPYC, Intel Xeon).", "r²SCAN relaxation, 128 runs (162 atoms): 113 to 1,052 s each on 16 vCPUs (AMD EPYC, Intel Xeon).", "HSE06 single point, 4 runs (162 atoms): 430 to 796 s each on 16 vCPUs (AMD EPYC, Intel Xeon)."]}